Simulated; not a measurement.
{"material": "amorphous Hf₇₃Si₂₇ oxynitride with 48% N", "nominal_atomic_percent": {"Hf": 27.94, "N": 29.63, "O": 32.1, "Si": 10.33}, "how_its_cells_were_made": "The learned potential PET-MAD-S 1.6 cooled 6 melts of about 102 atoms (starting temperature 4300 to 4500 K) at 95 to 99 K/ps, with its pressure corrected to DFT's, to 45% of their starting temperature, and then to 300 K in a few ps. VASP, in r²SCAN+rVV10 without spin, then relaxed each glass's atoms and volume at 0 K. Springs kept the hot anions from pairing. So fast a quench leaves more disorder than a real glass has, and the composition may really crystallise or unmix.", "cells": 6, "density": {"method": "The volume that VASP's r²SCAN+rVV10 gave after the learned potential's quench.", "known_error": "It was 4% from the measured density (root mean square) in 45 oxide glasses and dense films.", "g_per_cm3": 8.31}, "thermal_conductivity": {"method": "Calculated by the harmonic theory of Allen and Feldman, in r²SCAN+rVV10 without spin, by our plane-wave PAW DFT code. That relaxed each cell's atoms again at its volume, to 0.003 eV/Å, and found its force constants by perturbation theory, at 500 eV and Γ. They were interpolated to 4×4×4 wavevectors, with the long-ranged forces of the Born charges. A mode's diffusivity sums its couplings to the others by the heat flux, and we gave that sum's delta function a Gaussian's standard deviation of 1.2 to 1.3 meV, which is four spacings of the lower half of the modes. The modes have Bose–Einstein statistics, and the structure is frozen at every temperature. Anharmonicity, the long free paths of sound waves, any electrons' heat and a film's interfaces are left out.", "known_error": "It usually reads low, and it failed its check on films. For about 55 bulk oxide glasses at room temperature, it gave a median 0.8 of the measured value, and 0.65 to 1.1 for eight in ten. About a quarter of those were measured as diffusivities, which we multiplied by our own heat capacities. For 19 oxide and nitride films the median was 0.8 too, but that range was 0.5 to 1.6, and it predicted the changes between one laboratory's films no better than assuming none. In–Zn and In–Ga–Zn oxides read 0.45 to 0.75, and no oxide of Hf or Zr could be checked. Other temperatures are nearly unchecked, and the cold values can be much lower still, as Si₃N₄'s was at 100 K.", "numerical_tests": "In tests on three to fourteen oxide cells each, other k-points, a higher cutoff or HSE06 moved the value at 300 K by under 2%. Twice the atoms moved Al₂O₃'s by 2%, and SiO₂'s by −1 ± 8%. VASP's force constants, with our own sum, agreed within 3% in two cells.", "at_300_k_w_per_m_k": 0.736, "its_standard_error_over_the_cells": 0.01, "by_cell_at_300_k_w_per_m_k": {"1": 0.736, "2": 0.705, "3": 0.762, "4": 0.765, "5": 0.746, "6": 0.703}, "thermal_diffusivity_at_300_k_mm2_per_s": 0.313, "by_temperature_w_per_m_k": {"100 K": 0.356, "150 K": 0.488, "200 K": 0.594, "250 K": 0.675, "300 K": 0.736, "400 K": 0.817, "500 K": 0.863, "600 K": 0.892}}, "minimum_thermal_conductivity": {"method": "Cahill and Pohl's formula, for comparison, with the speeds of sound from Voigt's averages of VASP's r²SCAN+rVV10 elastic constants. For those a learned potential proposed how the ions follow a strain.", "known_error": "For about 75 oxides and nitrides, the value at 300 K was a median 1.0 times the measured one, and 0.7 to 1.6 for eight in ten. Such cells' Young's moduli average about a fifth under the measured ones, so the speeds are probably a tenth low.", "longitudinal_and_transverse_speeds_km_per_s": [5.03, 2.62], "at_300_k_w_per_m_k": 0.95, "at_high_temperature_w_per_m_k": 1.1}, "thermodynamics": {"method": "Our harmonic sums over the same r²SCAN+rVV10 modes of our DFT code, at constant volume.", "known_error": "They weren't checked against measurements. They leave out anharmonicity, expansion, the glass transition and the configurational entropy.", "heat_capacity_j_per_g_k": {"100 K": 0.117, "150 K": 0.173, "200 K": 0.219, "250 K": 0.255, "300 K": 0.283, "400 K": 0.322, "500 K": 0.346, "600 K": 0.361}, "vibrational_entropy_at_300_k_j_per_k_and_mole_of_atoms": 18.6, "zero_point_energy_mev_per_atom": 78.4}, "vibrations": {"method": "Our sums over the same harmonic r²SCAN+rVV10 modes and Allen–Feldman diffusivities of our DFT code, with the cells pooled. A participation ratio is 1 where all atoms share a mode's energy equally.", "known_error": "They weren't checked against measurements. In four cells of various glasses, VASP's wavenumbers agreed within about 5 cm⁻¹ (root mean square). So small a cell describes the lowest band poorly, and overstates a localised mode's participation ratio.", "columns": ["per cent of the modes", "their mean diffusivity in mm²/s", "per cent of the conductivity at 300 K", "their mean participation ratio at Γ", "per cent of the infrared intensity at Γ, by the Born charges of every cell"], "by_wavenumber_per_cm": {"0 to 100": [9.4, 0.517, 21.8, 0.21, 0.7], "100 to 200": [18.0, 0.319, 25.0, 0.25, 3.9], "200 to 300": [12.6, 0.243, 12.4, 0.32, 10.9], "300 to 400": [11.7, 0.282, 11.9, 0.32, 14.5], "400 to 500": [12.3, 0.301, 11.6, 0.31, 18.0], "500 to 600": [11.0, 0.293, 8.5, 0.29, 14.3], "600 to 700": [7.3, 0.286, 4.5, 0.25, 10.0], "700 to 800": [6.1, 0.228, 2.4, 0.18, 8.2], "800 to 900": [5.2, 0.173, 1.2, 0.13, 7.8], "900 to 1000": [4.0, 0.149, 0.6, 0.08, 6.9], "1000 to 1100": [1.9, 0.071, 0.1, 0.04, 3.6], "1100 to 1200": [0.5, 0.032, 0.0, 0.02, 0.9], "1200 to 1300": [0.1, 0.022, 0.0, 0.02, 0.3]}}, "dielectric_response": {"method": "Perturbation theory in r²SCAN+rVV10 by our DFT code, on a shifted 2×2×2 mesh, with the ions' part from the harmonic modes at Γ. One soft mode can dominate that part in a cell, so these are medians over every cell.", "known_error": "These weren't themselves checked against measurements. In 356 oxide cells both constants were a median 2% above those of a method in VASP, whose static constant erred by about 25% against measured oxides. That one was 1.6 to 1.8 times too high for five of nine films with much La or Zr, and only 0.4 to 0.6 of the four highest measured constants, those of Nb₂O₅, SrTa₂O₆, LaLuO₃ and a bismuth borate.", "electronic_dielectric_constant": 5.21, "static_dielectric_constant": 20.5, "mean_born_charges_e": {"Hf": 4.82, "N": -3.02, "O": -2.5, "Si": 3.41}}, "run_times": ["r²SCAN+rVV10 relaxation, perturbation theory with a field and Allen–Feldman sums in our DFT code, 6 runs (99 to 102 atoms): 787 to 1,025 s each on 16 vCPUs (AMD EPYC)."]}